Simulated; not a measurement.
{"material": "amorphous SiO₂/largely crystalline HfO₂ with an oxide layer of 75% Lu and 25% Ho", "family": "dipole layers between amorphous silica and largely crystalline hafnia", "design": {"dopant": "Ho", "codopant": "Lu", "share": 75}, "added_cations_1e14_per_cm2": {"Ho": 1.81, "Lu": 5.44}, "method": "Learned potentials made this structure. NEP89 quenched the two films, and PET-MAD relaxed them, and then, with every mass set to 25 u, melted the middle of the stack at 5000 K, held it at 3200 K for 4.5 ps, cooled it to 1400 K in 9 ps and then to 100 K, and relaxed it. r²SCAN in our DFT code at 500 eV (PAW, Γ point, dipole correction) then relaxed it for up to 12 steps, towards 0.12 eV/Å. Atoms tagged 0 stayed where the potentials put them, and those tagged 2 moved as one body. The undoped stacks' and crystalline oxides' values were calculated beforehand in our DFT code, with the same PAW files. A threshold shift is the vacuum step of a blank, which is the same stack with a layer of HfO₂, less this stack's. The learned potential is poor for open 4f shells, so it melted Y in place of Ho, and only the DFT relaxation tells the two apart. There Ho is trivalent, with its 4f electrons held in the core, so their levels are left out of the gap.", "check_against_measurements": "This method missed its check: for six elements, differences between mean shifts were 0.32 V off, where 0.25 was allowed and predicting no change gives 0.44. That supports a large change's direction, and not its size. The other quantities are unchecked. No measured shift was compared for Ho. No measured shift was compared for Lu.", "limits": "There is no silicon channel, gate metal or fixed charge, and the layer was put at the interface by hand. The potentials have no explicit long-range electrostatics. PET-MAD's energies favour large dipoles more than r²SCAN's do, so it probably exaggerates differences between layers. The slab's free faces can set its gap. The melt's height is fixed by an assumed volume for each oxide, which the added thickness mostly repeats.", "note": "This is one small glass. Its step scatters from glass to glass by 0.6 to 1.2 V, depending on the layer, so only the mean of many is a prediction. A state's shares are as our DFT code divides it among the atoms, and another division would give other shares.", "caution": "Some of these results are doubtful; see the notes after them.", "zero_of_the_shifts": "The blank only adds HfO₂ to HfO₂, which should shift nothing, yet its vacuum step lies 0.26 ± 0.05 V from that of the stack with no layer, for an unknown cause. So the zero of these shifts is unsure by about that much, and those from the blank were mostly more negative than the measured ones. This layer's mean shift is negative from the blank and positive from the stack with no layer, so the calculation doesn't show which way it moves a threshold.", "threshold_shift_of_all_cells_V": {"mean": -0.136, "standard_error": 0.077, "cells": 128, "mean_from_the_stack_with_no_layer": 0.129}, "r2SCAN": {"vacuum_step_hafnia_less_silica_eV": -1.363, "slab_gap_eV": 4.157, "highest_filled_state_shares": {"O": 0.95, "Si": 0.0, "Hf": 0.05, "Lu": 0.0, "Ho": 0.0}, "lowest_empty_state_shares": {"O": 0.41, "Si": 0.0, "Hf": 0.59, "Lu": 0.0, "Ho": 0.0}, "threshold_shift_V": 0.025, "largest_force_left_eV_per_angstrom": 0.088, "dopants": {"Ho": {"effective_coordination_number": 5.3, "oxygen_bond_angstrom": 2.265, "share_of_its_oxygens_on_Si": 0.25, "share_of_its_oxygens_on_Hf": 0.75}, "Lu": {"effective_coordination_number": 4.95, "oxygen_bond_angstrom": 2.186, "share_of_its_oxygens_on_Si": 0.62, "share_of_its_oxygens_on_Hf": 0.46}}, "Si_O_Si_bridges": 41, "oxygens_on_one_Si": 14, "O_O_bonds": 0}, "structure_from_the_learned_potentials": {"cell_angstrom": [10.5, 10.5, 29.0], "elements": "O Si O O O O Si O O O Si O O O Si O O Si O Si O Si O O O Si O Si Si O Si Si O O O O Si O O O O O Si O O O O O Si Si Si Si O O O O O O O O Si O O Si Si Si O O Si O Si O Hf O O O Hf Hf Hf O O O Hf Hf O O O Hf Hf O O Hf O O O O Hf O O Hf Hf Hf O O O O O O Hf O Hf O O O O O Hf O Hf Hf O Hf O Hf O O O O O O Hf O Hf O O O O O Hf Hf O O O O O O Lu O Ho Ho Lu O O O Lu Lu O O Lu Lu O O O O", "tags": "10101111011001011011101010001011110111000010000100101010010000010110110022222221112212211212111112211222112221112121212121212121221122121211121111111111111111111111", "positions_angstrom": [[4.85, 4.281, 13.994], [9.276, 6.598, 8.783], [0.007, 1.239, 12.94], [2.996, 5.014, 5.066], [4.775, 7.021, 13.581], [7.867, 10.348, 11.022], [4.017, 5.523, 13.494], [5.494, 0.448, 10.173], [1.563, 6.036, 6.797], [8.956, 6.353, 10.376], [0.568, 2.616, 12.376], [9.256, 2.443, 7.351], [2.486, 1.594, 8.791], [0.854, 10.124, 14.668], [8.118, 1.306, 7.24], [8.288, 4.272, 14.88], [4.828, 3.243, 11.517], [5.619, 5.34, 8.337], [4.481, 8.713, 11.249], [4.129, 10.155, 10.434], [8.726, 0.234, 14.484], [3.418, 9.474, 7.32], [3.595, 5.484, 11.935], [8.483, 7.932, 8.265], [0.676, 6.34, 11.921], [4.455, 5.193, 5.769], [5.246, 6.572, 5.407], [1.819, 4.564, 6.134], [4.375, 8.559, 12.845], [4.248, 5.209, 7.427], [10.258, 0.802, 14.485], [1.717, 2.826, 9.555], [7.595, 8.314, 15.212], [2.776, 5.644, 14.48], [0.328, 7.123, 8.73], [9.009, 6.032, 13.199], [1.768, 8.831, 14.526], [2.849, 3.92, 9.957], [0.644, 3.569, 8.638], [4.739, 2.2, 7.483], [10.146, 8.079, 6.356], [4.772, 8.794, 6.744], [9.674, 6.855, 11.783], [6.522, 4.073, 7.818], [7.016, 1.912, 6.206], [3.622, 9.763, 8.923], [6.17, 6.789, 7.865], [3.353, 0.55, 11.544], [5.922, 2.996, 6.727], [5.887, 7.631, 6.492], [7.031, 0.891, 10.179], [8.675, 8.676, 6.839], [1.878, 3.238, 13.1], [8.685, 10.321, 6.888], [0.855, 2.353, 10.824], [0.257, 4.085, 6.03], [2.465, 3.141, 6.655], [2.757, 8.824, 15.852], [2.119, 8.528, 7.173], [7.323, 1.287, 8.654], [10.026, 3.853, 7.484], [3.101, 0.407, 6.587], [5.366, 3.873, 5.467], [8.529, 4.47, 13.314], [0.922, 7.451, 7.236], [6.345, 2.918, 12.118], [7.207, 2.334, 10.921], [9.201, 5.213, 7.884], [4.093, 4.495, 10.764], [7.179, 4.268, 12.485], [3.167, 1.871, 7.335], [7.318, 8.254, 6.002], [9.731, 2.263, 22.404], [8.376, 9.267, 23.865], [3.125, 5.763, 23.875], [8.376, 5.763, 23.866], [9.744, 5.762, 22.398], [7.074, 4.011, 23.504], [9.743, 9.264, 22.396], [9.248, 5.79, 20.213], [5.606, 9.26, 13.652], [7.692, 10.117, 18.018], [1.829, 7.513, 23.504], [7.081, 7.514, 23.496], [1.926, 4.476, 17.942], [8.317, 0.527, 21.914], [5.926, 2.265, 23.932], [5.713, 7.703, 15.444], [8.318, 7.689, 19.758], [3.067, 4.005, 21.923], [4.828, 0.617, 18.24], [1.821, 0.515, 23.512], [6.594, 2.016, 16.604], [4.279, 8.789, 19.957], [7.042, 9.391, 20.3], [9.227, 7.091, 17.994], [5.786, 9.343, 18.814], [0.673, 2.263, 23.934], [5.596, 4.011, 22.12], [5.602, 2.502, 18.465], [2.747, 4.081, 19.806], [4.491, 5.764, 22.402], [0.348, 4.011, 22.121], [5.936, 5.768, 23.924], [2.16, 0.736, 17.794], [9.509, 2.206, 20.412], [3.08, 7.515, 21.92], [5.595, 0.517, 22.12], [4.479, 2.265, 22.411], [1.498, 5.742, 20.205], [3.593, 0.056, 16.618], [4.151, 5.818, 19.777], [5.937, 9.262, 23.926], [10.205, 0.714, 18.565], [5.606, 7.515, 22.108], [6.74, 4.46, 18.944], [7.074, 0.516, 23.503], [5.444, 9.381, 16.553], [4.491, 9.265, 22.404], [1.348, 0.509, 19.639], [3.117, 2.266, 23.892], [2.613, 7.557, 19.887], [8.318, 4.004, 21.916], [8.396, 3.792, 19.824], [0.684, 5.767, 23.928], [1.569, 7.32, 18.173], [3.125, 9.266, 23.876], [4.361, 2.807, 20.022], [0.347, 0.518, 22.121], [3.066, 0.527, 21.925], [5.418, 5.772, 18.152], [4.86, 4.002, 17.252], [1.823, 4.01, 23.511], [8.368, 2.265, 23.883], [9.651, 3.986, 18.284], [0.358, 7.514, 22.111], [6.56, 7.414, 18.661], [8.331, 7.516, 21.91], [8.517, 0.439, 19.731], [0.236, 5.745, 18.521], [9.556, 9.191, 20.266], [0.683, 9.261, 23.927], [2.846, 8.837, 13.298], [0.895, 7.491, 14.664], [7.206, 2.023, 19.538], [0.26, 5.546, 16.195], [7.278, 0.099, 16.088], [4.341, 6.902, 16.842], [8.804, 6.514, 15.884], [0.651, 2.595, 17.453], [6.237, 3.757, 15.486], [5.213, 5.255, 9.884], [9.283, 8.32, 12.223], [1.593, 2.491, 19.773], [7.833, 9.55, 12.893], [2.243, 6.595, 16.349], [9.891, 3.744, 12.745], [1.672, 9.199, 20.249], [3.742, 1.9, 13.137], [0.848, 5.382, 13.735], [6.019, 1.982, 13.381], [6.606, 5.962, 16.149], [3.664, 1.211, 15.126], [10.481, 1.956, 15.55]]}, "structure_after_r2SCAN": {"cell_angstrom": [10.5, 10.5, 29.0], "elements": "O Si O O O O Si O O O Si O O O Si O O Si O Si O Si O O O Si O Si Si O Si Si O O O O Si O O O O O Si O O O O O Si Si Si Si O O O O O O O O Si O O Si Si Si O O Si O Si O Hf O O O Hf Hf Hf O O O Hf Hf O O O Hf Hf O O Hf O O O O Hf O O Hf Hf Hf O O O O O O Hf O Hf O O O O O Hf O Hf Hf O Hf O Hf O O O O O O Hf O Hf O O O O O Hf Hf O O O O O O Lu O Ho Ho Lu O O O Lu Lu O O Lu Lu O O O O", "tags": "10101111011001011011101010001011110111000010000100101010010000010110110022222221112212211212111112211222112221112121212121212121221122121211121111111111111111111111", "positions_angstrom": [[4.697, 4.132, 13.915], [9.276, 6.598, 8.783], [-0.164, 1.176, 12.802], [2.996, 5.014, 5.066], [4.768, 6.884, 13.456], [7.732, 10.075, 10.88], [3.943, 5.421, 13.402], [5.434, 0.52, 10.153], [1.563, 6.036, 6.797], [8.942, 6.319, 10.356], [0.473, 2.547, 12.312], [9.256, 2.443, 7.351], [2.486, 1.594, 8.791], [0.854, 10.057, 14.432], [8.118, 1.306, 7.24], [8.254, 4.183, 14.74], [4.852, 3.132, 11.404], [5.619, 5.34, 8.337], [4.513, 8.684, 11.18], [4.117, 10.148, 10.433], [8.677, 0.03, 14.358], [3.418, 9.474, 7.32], [3.547, 5.363, 11.85], [8.483, 7.932, 8.265], [0.671, 6.154, 11.901], [4.455, 5.193, 5.769], [5.246, 6.572, 5.407], [1.819, 4.564, 6.134], [4.347, 8.452, 12.76], [4.248, 5.209, 7.427], [10.18, 0.668, 14.338], [1.725, 2.824, 9.53], [7.549, 8.111, 15.053], [2.702, 5.604, 14.362], [0.328, 7.123, 8.73], [8.928, 5.992, 13.101], [1.693, 8.712, 14.357], [2.885, 3.906, 9.847], [0.644, 3.569, 8.638], [4.739, 2.2, 7.483], [10.146, 8.079, 6.356], [4.772, 8.794, 6.744], [9.722, 6.776, 11.743], [6.522, 4.073, 7.818], [7.016, 1.912, 6.206], [3.622, 9.763, 8.923], [6.17, 6.789, 7.865], [3.339, 0.497, 11.577], [5.922, 2.996, 6.727], [5.887, 7.631, 6.492], [7.011, 0.777, 10.15], [8.675, 8.676, 6.839], [1.75, 3.122, 13.134], [8.685, 10.321, 6.888], [0.886, 2.325, 10.792], [0.257, 4.085, 6.03], [2.465, 3.141, 6.655], [2.687, 8.714, 15.69], [2.119, 8.528, 7.173], [7.323, 1.287, 8.654], [10.026, 3.853, 7.484], [3.101, 0.407, 6.587], [5.366, 3.873, 5.467], [8.46, 4.426, 13.176], [0.922, 7.451, 7.236], [6.337, 2.818, 12.074], [7.311, 2.124, 11.032], [9.201, 5.213, 7.884], [4.123, 4.413, 10.694], [7.087, 4.237, 12.375], [3.167, 1.871, 7.335], [7.318, 8.254, 6.002], [9.691, 2.019, 22.248], [8.336, 9.023, 23.708], [3.085, 5.519, 23.718], [8.335, 5.518, 23.71], [9.703, 5.518, 22.241], [7.034, 3.766, 23.347], [9.703, 9.02, 22.239], [9.213, 5.55, 20.057], [5.543, 9.141, 13.617], [7.637, 9.92, 17.849], [1.789, 7.268, 23.348], [7.04, 7.269, 23.339], [1.842, 4.18, 17.816], [8.277, 0.283, 21.758], [5.886, 2.021, 23.776], [5.666, 7.516, 15.331], [8.29, 7.458, 19.599], [3.027, 3.761, 21.767], [4.819, 0.424, 18.099], [1.781, 0.271, 23.355], [6.605, 1.865, 16.477], [4.236, 8.534, 19.774], [7.01, 9.166, 20.14], [9.171, 6.843, 17.847], [5.744, 9.118, 18.669], [0.633, 2.019, 23.778], [5.556, 3.766, 21.963], [5.581, 2.312, 18.318], [2.697, 3.828, 19.659], [4.451, 5.519, 22.246], [0.307, 3.766, 21.965], [5.895, 5.524, 23.768], [2.105, 0.479, 17.716], [9.486, 1.964, 20.254], [3.04, 7.271, 21.764], [5.555, 0.273, 21.963], [4.439, 2.02, 22.255], [1.446, 5.484, 20.06], [3.55, -0.106, 16.528], [4.108, 5.582, 19.646], [5.896, 9.017, 23.769], [10.145, 0.477, 18.408], [5.566, 7.27, 21.952], [6.704, 4.256, 18.8], [7.034, 0.272, 23.347], [5.378, 9.182, 16.43], [4.45, 9.021, 22.247], [1.241, 0.25, 19.562], [3.077, 2.022, 23.736], [2.57, 7.307, 19.757], [8.278, 3.76, 21.759], [8.358, 3.558, 19.668], [0.644, 5.522, 23.772], [1.479, 7.109, 18.075], [3.085, 9.022, 23.72], [4.331, 2.582, 19.865], [0.307, 0.273, 21.964], [3.026, 0.283, 21.769], [5.363, 5.563, 18.011], [4.824, 3.803, 17.105], [1.782, 3.766, 23.354], [8.328, 2.021, 23.727], [9.61, 3.727, 18.127], [0.318, 7.27, 21.955], [6.527, 7.195, 18.508], [8.291, 7.271, 21.754], [8.455, 0.216, 19.564], [0.198, 5.481, 18.366], [9.529, 8.966, 20.104], [0.643, 9.016, 23.771], [2.791, 8.631, 13.151], [0.784, 7.41, 14.564], [7.17, 1.815, 19.403], [0.237, 5.398, 16.044], [7.18, -0.064, 15.932], [4.274, 6.732, 16.725], [8.737, 6.346, 15.769], [0.61, 2.308, 17.368], [6.199, 3.572, 15.329], [5.247, 5.24, 9.887], [9.442, 8.276, 12.153], [1.572, 2.218, 19.671], [7.82, 9.31, 12.788], [2.172, 6.576, 16.216], [9.797, 3.685, 12.591], [1.662, 8.954, 20.152], [3.684, 1.903, 13.152], [0.757, 5.211, 13.761], [5.993, 1.98, 13.406], [6.554, 5.781, 16.027], [3.636, 1.121, 15.095], [10.394, 1.785, 15.44]]}, "notes_on_the_results": {"known_limit": "Where our DFT code holds a lanthanide's 4f shell in the core, it uses pslibrary's PAW files with an added f projector. That projector was set by agreement with VASP, so a repeat in VASP isn't wholly independent. "}, "run_times": ["melt and quench of 2 cells with the learned potential PET-MAD, 64 runs (164 atoms): 2,231 to 6,120 s each on 4 vCPUs (AMD EPYC, Intel Xeon).", "r²SCAN relaxation in our DFT code, 128 runs (164 atoms): 119 to 1,340 s each on 16 vCPUs (AMD EPYC, Intel Xeon).", "HSE06 single point in our DFT code, 4 runs (164 atoms): 562 to 1,025 s each on 16 vCPUs (AMD EPYC, Intel Xeon)."]}